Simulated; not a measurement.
{"material": "amorphous Al₀.₈Ca₀.₂O₁.₄ on monolayer WSe₂", "family": "amorphous insulators on monolayer channels", "design": {"channel": "WSe2", "host": "Al", "guest": "Ca", "share": 0.2, "nitrogen": 0}, "what": "one periodic stack of amorphous Al₀.₈Ca₀.₂O₁.₄ and monolayer WSe₂, with two interfaces", "formula": "Al48Ca12W12H8O88Se24", "method": "A stack is periodic, with one perfect trigonal prismatic sheet of 12 formula units between the two faces of a film of the insulator. The film was melted and quenched alone by the learned potential PET-MAD, with every mass set to 25 u, and four hydrogens on each face, which extra anions balance (two H₂O in an oxide). Restraints kept it within 21 Å, the anions apart, and each hydrogen on an anion near its face. That potential, with D3's dispersion, laid the sheet on the film and set the stack's height. Then r²SCAN+rVV10 relaxed its atoms for up to about eight steps at Γ, and r²SCAN at one other k-point lined up the sheet and the film's middle by the potentials at their atoms. The insulator's edges are medians over 6 cells of the glass alone, which PET-MAD quenched and r²SCAN relaxed. They are from PBE0 with 1/ε∞ of exact exchange, in one snapshot of PET-MAD's zero-point and 300 K vibrations. The sheet is cut from the 2H crystal, as r²SCAN+rVV10 relaxes that. Its edges are the free sheet's in HSE06, each moved as spin–orbit coupling moves r²SCAN's. The code is our DFT code, but for the crystal, the spin–orbit shifts and the glass's ε∞, which are VASP's.", "check_against_measurements": {"summary": "This method failed its check, against 20 barriers for holes by photoemission on MoS₂ and WS₂ of one or more layers. A change of insulator was 1.31 eV off (root mean square), where 0.5 was allowed and predicting no change gives 1.28. The values were 1.0 eV off, and the worst, one each of TiO₂ and ZnO, 2.5 eV. Three changes of channel on silica were 0.95 eV off, against 0.57. Six conduction edges by internal photoemission were from 0.4 eV too low to 1.4 eV too high. These figures are from before hydrogen was tethered to the anions in the melt. The channel's gap, which the barrier for electrons subtracts, is unchecked, as are the density, the permittivity and the bonds.", "properties": {}}, "caveats": ["The barriers rest on the dipoles of the film's faces, which the potential and the assumed amount of hydrogen set, and the standard errors leave that out. The potential feels no long-range field, and nothing keeps a film unpolarised. So a stack's barriers are for the film's middle, between faces whose own can differ by 2 eV. An insulator that is grown on a sheet may meet it quite differently, and its screening of the sheet's gap isn't included.", "A stack has a gap if r²SCAN gives it over 0.3 eV at its one k-point. The others are averaged in, and the mean is unsound if they are the majority.", "By our own rule, a cell is partly crystallised if its cations' strongest Bragg peak is over half a perfect crystal's. Glassy ones have 0.15 to 0.4 of it, and some lie between.", "The hybrid's gaps of these glasses can miss those of real films by about 2 eV either way. Silica's is 9.9 eV against a measured 8.9 (Afanas'ev and Stesmans, 2000).", "The quick quench leaves defects in some films, such as molecules of water, or silicon with under four anions."], "this_stack": {"electron_barrier_ev": 2.641, "hole_barrier_ev": 2.583, "r2scan_gap_at_one_k_point_ev": 2.021}, "mean_of_all_stacks": {"electron_barrier_ev": 1.99, "hole_barrier_ev": 3.234, "percent_with_a_gap": 100.0}, "partly_crystallised": false, "strongest_bragg_peak_of_the_cations": 0.222, "closest_pair_across_without_hydrogen": {"atoms": "Se–O", "angstrom": 3.05}, "hydrogens_on_no_anion": 0, "oxygens_with_two_or_more_hydrogens": 0, "quench_ps": 15.0, "structure_from_learned_potential": {"lattice_angstrom": [[11.424, 0.0, 0.0], [-5.712, 9.894, 0.0], [0.0, 0.0, 26.58]], "sites_fractional": [["W", 0.1581, 0.6666, 0.0573], ["Se", 0.823, 0.3302, 0.9949], ["Se", 0.8244, 0.3302, 0.1199], ["W", 0.3252, 0.9984, 0.0577], ["Se", 0.9906, 0.6655, 0.9951], ["Se", 0.991, 0.6648, 0.1203], ["W", 0.158, 0.1646, 0.0575], ["Se", 0.8244, 0.8312, 0.9958], ["Se", 0.8242, 0.8313, 0.1211], ["W", 0.3235, 0.498, 0.0576], ["Se", 0.9903, 0.1632, 0.9953], ["Se", 0.9922, 0.1658, 0.1202], ["W", 0.4908, 0.8319, 0.0586], ["Se", 0.1573, 0.4984, 0.9948], ["Se", 0.1555, 0.4989, 0.1187], ["W", 0.4913, 0.33, 0.0573], ["Se", 0.1579, 0.9976, 0.9952], ["Se", 0.1586, 0.9991, 0.1203], ["W", 0.6583, 0.6653, 0.0584], ["Se", 0.3247, 0.3315, 0.995], ["Se", 0.3253, 0.3321, 0.1193], ["W", 0.824, 0.9975, 0.0585], ["Se", 0.4907, 0.6647, 0.9965], ["Se", 0.4902, 0.6642, 0.1207], ["W", 0.6569, 0.1635, 0.0579], ["Se", 0.3259, 0.8323, 0.995], ["Se", 0.3239, 0.8316, 0.1207], ["W", 0.8245, 0.4977, 0.0576], ["Se", 0.4917, 0.1638, 0.9945], ["Se", 0.4911, 0.1646, 0.1204], ["W", 0.9912, 0.8319, 0.0582], ["Se", 0.658, 0.4986, 0.9953], ["Se", 0.6567, 0.4969, 0.1198], ["W", 0.99, 0.3306, 0.0571], ["Se", 0.6576, 0.9968, 0.9959], ["Se", 0.6575, 0.9979, 0.1211], ["Ca", 0.1638, 0.3069, 0.5384], ["O", 0.7984, 0.8667, 0.613], ["Al", 0.4001, 0.808, 0.28], ["O", 0.2305, 0.8696, 0.6816], ["Al", 0.9015, 0.8404, 0.4569], ["Al", 0.9111, 0.7266, 0.5577], ["Al", 0.1313, 0.7584, 0.6348], ["O", 0.5092, 0.4391, 0.2655], ["O", 0.3053, 0.052, 0.86], ["Al", 0.0441, 0.9049, 0.7473], ["O", 0.4269, 0.851, 0.439], ["Al", 0.4329, 0.2303, 0.6453], ["O", 0.7409, 0.4469, 0.7513], ["O", 0.5431, 0.2379, 0.2633], ["Ca", 0.946, 0.4011, 0.6299], ["Ca", 0.1806, 0.3899, 0.7538], ["Al", 0.2902, 0.1434, 0.8094], ["O", 0.2313, 0.4607, 0.2263], ["Ca", 0.618, 0.9592, 0.4893], ["O", 0.6906, 0.0049, 0.4075], ["O", 0.4948, 0.2227, 0.7055], ["O", 0.4459, 0.9698, 0.2532], ["Ca", 0.7045, 0.6316, 0.3733], ["O", 0.7339, 0.2317, 0.8016], ["O", 0.9922, 0.7936, 0.4185], ["O", 0.2117, 0.8801, 0.487], ["Al", 0.3789, 0.2732, 0.2827], ["O", 0.0016, 0.9499, 0.6884], ["O", 0.9935, 0.3416, 0.5493], ["O", 0.5238, 0.0894, 0.3483], ["O", 0.9902, 0.2589, 0.2515], ["O", 0.377, 0.5997, 0.4645], ["Al", 0.6729, 0.5513, 0.5007], ["O", 0.2354, 0.6762, 0.2858], ["O", 0.6577, 0.0593, 0.8782], ["O", 0.3209, 0.6996, 0.6525], ["O", 0.5488, 0.9162, 0.6176], ["Al", 0.8299, 0.4084, 0.3468], ["Al", 0.7888, 0.1306, 0.8315], ["O", 0.5259, 0.1049, 0.4392], ["Ca", 0.0155, 0.4791, 0.2465], ["O", 0.9865, 0.6396, 0.5364], ["Al", 0.3573, 0.5745, 0.6366], ["Ca", 0.1508, 0.1635, 0.3751], ["O", 0.9479, 0.9558, 0.7854], ["Al", 0.8236, 0.992, 0.383], ["O", 0.8396, 0.2794, 0.7025], ["O", 0.3857, 0.1875, 0.5063], ["Al", 0.5567, 0.3499, 0.7518], ["Al", 0.9096, 0.9834, 0.5647], ["O", 0.187, 0.2138, 0.811], ["O", 0.7733, 0.6293, 0.6648], ["O", 0.5234, 0.3114, 0.4169], ["O", 0.9989, 0.7935, 0.6146], ["O", 0.7799, 0.2694, 0.3043], ["O", 0.6311, 0.7716, 0.8875], ["O", 0.9265, 0.9898, 0.4306], ["Ca", 0.5861, 0.242, 0.5539], ["O", 0.28, 0.3287, 0.4389], ["O", 0.9319, 0.1335, 0.869], ["Al", 0.8634, 0.1731, 0.2969], ["Al", 0.8343, 0.3607, 0.7596], ["O", 0.3361, 0.1698, 0.3344], ["Ca", 0.4057, 0.5488, 0.2966], ["O", 0.5663, 0.5042, 0.7358], ["O", 0.2822, 0.0343, 0.4161], ["O", 0.8105, 0.0451, 0.5422], ["O", 0.5522, 0.6542, 0.6409], ["O", 0.3249, 0.5074, 0.5748], ["Al", 0.1608, 0.7359, 0.5226], ["Al", 0.8258, 0.2049, 0.5478], ["O", 0.2473, 0.5545, 0.3835], ["Al", 0.6519, 0.4161, 0.2689], ["O", 0.5346, 0.3816, 0.6157], ["O", 0.3094, 0.545, 0.8136], ["O", 0.3464, 0.4931, 0.6941], ["O", 0.4702, 0.7415, 0.7405], ["O", 0.7408, 0.2214, 0.4966], ["O", 0.4658, 0.0053, 0.5309], ["Ca", 0.938, 0.4595, 0.4824], ["O", 0.4869, 0.5448, 0.3722], ["Al", 0.637, 0.5548, 0.621], ["Al", 0.6002, 0.89, 0.8607], ["O", 0.2411, 0.8041, 0.5817], ["O", 0.4498, 0.9773, 0.7273], ["Al", 0.6638, 0.2805, 0.4472], ["Al", 0.1625, 0.8592, 0.4216], ["O", 0.7979, 0.4774, 0.2279], ["Al", 0.4199, 0.32, 0.4651], ["O", 0.5641, 0.752, 0.5429], ["Al", 0.1632, 0.6201, 0.3461], ["Al", 0.3355, 0.0361, 0.7066], ["Al", 0.417, 0.9389, 0.5904], ["O", 0.719, 0.7452, 0.7356], ["O", 0.0031, 0.4821, 0.766], ["O", 0.2651, 0.1427, 0.6658], ["O", 0.8089, 0.3701, 0.4099], ["O", 0.0597, 0.11, 0.5922], ["O", 0.487, 0.849, 0.3388], ["O", 0.4366, 0.8363, 0.8386], ["Al", 0.5165, 0.6228, 0.7163], ["Al", 0.1014, 0.1147, 0.6565], ["O", 0.7151, 0.9556, 0.8082], ["Al", 0.3624, 0.7113, 0.7943], ["Al", 0.1569, 0.295, 0.2518], ["O", 0.2402, 0.1995, 0.2316], ["Al", 0.3748, 0.0346, 0.4804], ["O", 0.2201, 0.0163, 0.7596], ["O", 0.9375, 0.1299, 0.3451], ["O", 0.9332, 0.8711, 0.5244], ["O", 0.7363, 0.4824, 0.3259], ["Al", 0.5272, 0.9668, 0.3909], ["O", 0.1967, 0.7443, 0.3908], ["Al", 0.7606, 0.6094, 0.7325], ["O", 0.4617, 0.2524, 0.8017], ["Al", 0.7755, 0.9083, 0.7571], ["O", 0.2347, 0.7146, 0.7563], ["O", 0.9436, 0.1979, 0.7816], ["Al", 0.9049, 0.1729, 0.7162], ["O", 0.4446, 0.0888, 0.6236], ["O", 0.7514, 0.233, 0.6012], ["O", 0.2465, 0.3227, 0.3071], ["Ca", 0.6348, 0.0996, 0.6713], ["Al", 0.633, 0.8671, 0.3044], ["O", 0.7, 0.0353, 0.2807], ["O", 0.7329, 0.6139, 0.5643], ["Al", 0.4319, 0.1518, 0.3819], ["O", 0.0418, 0.6055, 0.6685], ["Al", 0.0151, 0.1162, 0.815], ["Al", 0.5994, 0.128, 0.2883], ["O", 0.9606, 0.7222, 0.7454], ["O", 0.7461, 0.8458, 0.3415], ["Al", 0.6212, 0.8172, 0.6027], ["O", 0.0614, 0.2272, 0.6877], ["O", 0.5162, 0.7575, 0.2587], ["O", 0.495, 0.4747, 0.5042], ["Al", 0.3575, 0.8034, 0.7059], ["O", 0.1672, 0.6197, 0.4833], ["Al", 0.2921, 0.6857, 0.4354], ["O", 0.6978, 0.4151, 0.4938], ["O", 0.7453, 0.6858, 0.4593], ["O", 0.0001, 0.5039, 0.329], ["Al", 0.3523, 0.4957, 0.4113], ["Ca", 0.5059, 0.0709, 0.8228], ["Al", 0.4395, 0.5928, 0.5228], ["Al", 0.0625, 0.6349, 0.735], ["O", 0.7782, 0.009, 0.7069], ["Al", 0.8815, 0.8081, 0.654], ["H", 0.3799, 0.9976, 0.2488], ["H", 0.2414, 0.1617, 0.1994], ["H", 0.2815, 0.4915, 0.1956], ["H", 0.7756, 0.4661, 0.1926], ["H", 0.2354, 0.9688, 0.8738], ["H", 0.917, 0.0975, 0.9027], ["H", 0.5783, 0.7152, 0.9149], ["H", 0.3436, 0.5291, 0.8442]]}, "structure_after_r2scan": {"lattice_angstrom": [[11.424, 0.0, 0.0], [-5.712, 9.894, 0.0], [0.0, 0.0, 26.58]], "sites_fractional": [["W", 0.0863, 0.6214, 0.0533], ["Se", 0.7513, 0.2867, 0.9906], ["Se", 0.7522, 0.2866, 0.1166], ["W", 0.2528, 0.9546, 0.0538], ["Se", 0.9188, 0.6215, 0.9911], ["Se", 0.9203, 0.6216, 0.1162], ["W", 0.086, 0.1206, 0.0536], ["Se", 0.7539, 0.7878, 0.9916], ["Se", 0.7526, 0.7872, 0.1177], ["W", 0.2513, 0.4543, 0.0535], ["Se", 0.9172, 0.119, 0.9919], ["Se", 0.9191, 0.1211, 0.1166], ["W", 0.4195, 0.7887, 0.0543], ["Se", 0.0852, 0.4542, 0.9904], ["Se", 0.0842, 0.4544, 0.1163], ["W", 0.4198, 0.2879, 0.0535], ["Se", 0.0859, 0.954, 0.9909], ["Se", 0.0868, 0.9555, 0.1169], ["W", 0.5874, 0.621, 0.0542], ["Se", 0.2525, 0.2878, 0.9906], ["Se", 0.2524, 0.2884, 0.1155], ["W", 0.7507, 0.9524, 0.0545], ["Se", 0.4197, 0.6214, 0.9917], ["Se", 0.4196, 0.621, 0.1164], ["W", 0.5857, 0.12, 0.054], ["Se", 0.2536, 0.7885, 0.9909], ["Se", 0.2522, 0.7877, 0.1168], ["W", 0.7521, 0.4536, 0.0538], ["Se", 0.4199, 0.1208, 0.9909], ["Se", 0.4193, 0.1212, 0.1168], ["W", 0.9196, 0.7886, 0.0543], ["Se", 0.5864, 0.4547, 0.9908], ["Se", 0.5858, 0.4535, 0.117], ["W", 0.9184, 0.2879, 0.0535], ["Se", 0.5854, 0.9534, 0.9913], ["Se", 0.5854, 0.9541, 0.1177], ["Ca", 0.1735, 0.3097, 0.5383], ["O", 0.8082, 0.8745, 0.6162], ["Al", 0.4143, 0.816, 0.2815], ["O", 0.2514, 0.8802, 0.6825], ["Al", 0.9143, 0.8485, 0.4595], ["Al", 0.9248, 0.7373, 0.5625], ["Al", 0.1407, 0.7732, 0.6365], ["O", 0.5244, 0.4489, 0.2667], ["O", 0.3262, 0.0657, 0.8596], ["Al", 0.07, 0.9205, 0.7478], ["O", 0.4399, 0.8597, 0.4408], ["Al", 0.4515, 0.2448, 0.6466], ["O", 0.7627, 0.461, 0.7524], ["O", 0.5557, 0.2458, 0.2648], ["Ca", 0.9588, 0.421, 0.6274], ["Ca", 0.1907, 0.4056, 0.7546], ["Al", 0.3147, 0.1609, 0.8093], ["O", 0.2363, 0.4649, 0.2229], ["Ca", 0.6315, 0.9688, 0.491], ["O", 0.7048, 0.0124, 0.4091], ["O", 0.5157, 0.243, 0.7069], ["O", 0.4595, 0.9781, 0.2551], ["Ca", 0.7187, 0.64, 0.3745], ["O", 0.7557, 0.2412, 0.8004], ["O", 0.004, 0.7977, 0.4221], ["O", 0.2245, 0.8886, 0.4894], ["Al", 0.3952, 0.2826, 0.2841], ["O", 0.026, 0.968, 0.69], ["O", 0.007, 0.351, 0.5495], ["O", 0.5382, 0.0975, 0.3498], ["O", 0.0049, 0.2666, 0.2525], ["O", 0.3884, 0.6077, 0.4663], ["Al", 0.6874, 0.5607, 0.5016], ["O", 0.2498, 0.6834, 0.2871], ["O", 0.6815, 0.0695, 0.8774], ["O", 0.3446, 0.706, 0.6538], ["O", 0.5631, 0.9271, 0.6202], ["Al", 0.8444, 0.4172, 0.3477], ["Al", 0.8114, 0.1406, 0.8304], ["O", 0.5394, 0.1132, 0.4408], ["Ca", 0.0314, 0.4865, 0.248], ["O", 0.0016, 0.6483, 0.5432], ["Al", 0.3685, 0.5755, 0.6361], ["Ca", 0.1662, 0.1742, 0.3758], ["O", 0.9771, 0.9727, 0.7876], ["Al", 0.8384, 0.0002, 0.3847], ["O", 0.8626, 0.2967, 0.7018], ["O", 0.3991, 0.1961, 0.5073], ["Al", 0.5793, 0.3702, 0.7535], ["Al", 0.9214, 0.99, 0.5678], ["O", 0.2131, 0.2335, 0.8111], ["O", 0.7891, 0.6276, 0.6641], ["O", 0.5374, 0.3197, 0.4182], ["O", 0.0073, 0.8067, 0.6199], ["O", 0.794, 0.2775, 0.3055], ["O", 0.627, 0.7702, 0.8891], ["O", 0.9414, 0.9976, 0.4323], ["Ca", 0.5997, 0.2507, 0.5547], ["O", 0.2932, 0.3372, 0.4401], ["O", 0.9564, 0.1514, 0.8685], ["Al", 0.8782, 0.1813, 0.2982], ["Al", 0.8553, 0.3738, 0.7594], ["O", 0.3509, 0.1802, 0.3362], ["Ca", 0.4211, 0.558, 0.299], ["O", 0.5958, 0.5331, 0.7411], ["O", 0.2955, 0.0406, 0.4172], ["O", 0.8239, 0.0528, 0.5441], ["O", 0.5656, 0.6572, 0.6428], ["O", 0.3366, 0.5087, 0.575], ["Al", 0.1743, 0.7455, 0.5258], ["Al", 0.84, 0.2132, 0.5487], ["O", 0.2612, 0.5633, 0.3851], ["Al", 0.6661, 0.4244, 0.2696], ["O", 0.5499, 0.391, 0.6143], ["O", 0.3275, 0.5563, 0.8144], ["O", 0.3563, 0.4909, 0.6935], ["O", 0.4969, 0.7487, 0.7413], ["O", 0.7544, 0.2286, 0.4975], ["O", 0.4791, 0.0151, 0.5332], ["Ca", 0.9507, 0.469, 0.4845], ["O", 0.5007, 0.5533, 0.3741], ["Al", 0.6545, 0.563, 0.621], ["Al", 0.6193, 0.9006, 0.8595], ["O", 0.255, 0.8156, 0.5846], ["O", 0.4715, 0.9898, 0.7271], ["Al", 0.6777, 0.2888, 0.4483], ["Al", 0.1748, 0.8662, 0.4239], ["O", 0.8087, 0.4793, 0.2271], ["Al", 0.4336, 0.3284, 0.4661], ["O", 0.5728, 0.7577, 0.546], ["Al", 0.1773, 0.6284, 0.3475], ["Al", 0.3575, 0.0495, 0.7054], ["Al", 0.4311, 0.9496, 0.5928], ["O", 0.7852, 0.7815, 0.7258], ["O", 0.0248, 0.4935, 0.767], ["O", 0.2846, 0.1553, 0.6662], ["O", 0.8228, 0.3795, 0.4109], ["O", 0.0736, 0.1188, 0.5933], ["O", 0.5015, 0.8567, 0.3403], ["O", 0.4585, 0.8528, 0.8363], ["Al", 0.5184, 0.6195, 0.7143], ["Al", 0.1212, 0.1273, 0.6571], ["O", 0.74, 0.9614, 0.8087], ["Al", 0.3873, 0.7232, 0.7938], ["Al", 0.1726, 0.3048, 0.2524], ["O", 0.2589, 0.211, 0.2328], ["Al", 0.3877, 0.0426, 0.482], ["O", 0.2465, 0.0331, 0.7597], ["O", 0.9519, 0.1378, 0.3464], ["O", 0.9454, 0.8784, 0.5271], ["O", 0.7525, 0.4926, 0.3261], ["Al", 0.541, 0.9745, 0.3926], ["O", 0.2095, 0.7525, 0.3922], ["Al", 0.7894, 0.6238, 0.7317], ["O", 0.4867, 0.2713, 0.8034], ["Al", 0.8088, 0.9273, 0.7563], ["O", 0.2594, 0.7228, 0.7555], ["O", 0.965, 0.2085, 0.7808], ["Al", 0.9273, 0.1893, 0.7147], ["O", 0.4602, 0.0987, 0.6276], ["O", 0.7656, 0.2442, 0.6015], ["O", 0.2616, 0.3342, 0.3079], ["Ca", 0.6564, 0.1137, 0.672], ["Al", 0.6476, 0.8755, 0.3058], ["O", 0.7144, 0.0437, 0.2821], ["O", 0.7466, 0.6239, 0.5644], ["Al", 0.4457, 0.1596, 0.3835], ["O", 0.0631, 0.6187, 0.6697], ["Al", 0.0421, 0.1337, 0.8156], ["Al", 0.6131, 0.1361, 0.2897], ["O", 0.9896, 0.7365, 0.7466], ["O", 0.7607, 0.8543, 0.343], ["Al", 0.6319, 0.8246, 0.6055], ["O", 0.0836, 0.2431, 0.6872], ["O", 0.5304, 0.7655, 0.2601], ["O", 0.5094, 0.4836, 0.5043], ["Al", 0.3772, 0.8163, 0.7045], ["O", 0.1789, 0.6304, 0.4853], ["Al", 0.3044, 0.6945, 0.4374], ["O", 0.7131, 0.4246, 0.495], ["O", 0.7563, 0.6954, 0.4603], ["O", 0.0148, 0.5111, 0.33], ["Al", 0.3659, 0.505, 0.4131], ["Ca", 0.5273, 0.0838, 0.8203], ["Al", 0.4522, 0.5993, 0.524], ["Al", 0.0864, 0.6472, 0.7358], ["O", 0.7992, 0.0258, 0.7078], ["Al", 0.8855, 0.8192, 0.6625], ["H", 0.3935, 0.0058, 0.2501], ["H", 0.2712, 0.1872, 0.1993], ["H", 0.3105, 0.5104, 0.1999], ["H", 0.7815, 0.4499, 0.193], ["H", 0.2558, 0.9774, 0.8693], ["H", 0.9388, 0.1167, 0.9025], ["H", 0.5515, 0.7071, 0.9089], ["H", 0.3708, 0.534, 0.8406]]}, "definitions": "The barrier for holes is the channel's valence edge less the insulator's, and that for electrons is the insulator's conduction edge less the channel's. By our own rule, the glass's valence edge passes over one filled level for every 20 anions, which in oxides usually puts it 0.2 to 0.7 eV under the highest, and with nitrogen can put it further. Its conduction edge passes over up to as many empty levels that are spread over fewer than ten atoms.", "run_times": ["r²SCAN and HSE06 on the channel in our DFT code, 2 runs (3 to 12 atoms): 24 to 45 s each on 16 vCPUs (AMD EPYC, Intel Xeon).", "melt, quench and vibrations of the glass with PET-MAD, 6 runs (120 atoms): 2,624 to 3,227 s each on 4 vCPUs (AMD EPYC).", "r²SCAN relaxation of the glass in our DFT code, 6 runs (120 atoms): 98 to 275 s each on 16 vCPUs (AMD EPYC).", "levels of the glass in our DFT code, once with HSE06 and twice with dielectric-dependent PBE0, 6 runs (120 atoms): 168 to 495 s each on 16 vCPUs (AMD EPYC, Intel Xeon).", "melt and quench of the film with PET-MAD, 16 runs (156 atoms): 1,001 to 3,223 s each on 4 vCPUs (AMD EPYC, Intel Xeon).", "relaxation of the sheet on the film with PET-MAD and D3, 16 runs (192 atoms): 408 to 915 s each on 4 vCPUs (AMD EPYC, Intel Xeon).", "r²SCAN+rVV10 relaxation of the stack in our DFT code, 16 runs (192 atoms): 63 to 142 s each on 16 vCPUs (AMD EPYC, Intel Xeon)."]}